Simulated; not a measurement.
{"formula": "BaSr8Ca2", "space_group": "C2/m", "property": "Bader charges", "method": {"name": "r²SCAN, with Bader's analysis of the density", "program": "our DFT code", "known_error": "In our tests on over 100 crystals, our DFT code's and VASP's mean charges of an element differed by 0.01 e in the median, and by about 0.3 e at most, in perchlorates, where our DFT code's match a calculation with all the electrons."}, "notes": ["Sites are numbered by element in the order of the structure's list, and are given only where an element's atoms differ by 0.05 e or more.", "A Bader charge is not an oxidation state: in a salt it's usually smaller, and in an alloy it also counts how the atoms share the space.", "Our own script averages the atoms' charges, and gives any maximum of the density on a bond between two like atoms of a non-metal or metalloid to those atoms.", "Electrons between the atoms, as in an electride, count as an atom's unless the density has a maximum there."], "caution": "The crystal's structure or ground state is in some doubt; see the notes after the results.", "structure": {"cell": {"a": 21.116, "b": 7.821, "c": 7.512, "beta": 91.49}, "sites": [["Ba", "2a", 0, 0, 0], ["Sr", "4i", 0.2063, 0, 0.115], ["Sr", "4i", 0.4066, 0, 0.9245], ["Sr", "8j", 0.0931, 0.2497, 0.5716], ["Ca", "4i", 0.256, 0, 0.6129]], "relaxed_in": "r²SCAN", "starting_structure": "a calculated one from the Alexandria database"}, "values": {"mean_charges_e": {"Ba": 0.4, "Sr": 0.32, "Ca": -1.48}, "charges_of_unlike_sites_e": {"Sr1": 0.85, "Sr2": 0.02, "Sr3": 0.21}, "mean_basin_volumes_Å3": {"Ba": 54.9, "Sr": 50.3, "Ca": 81.5}}, "ground_state": {"method": "r²SCAN", "program": "our DFT code", "energy_above_hull_meV_per_atom": 109, "magnetic_order": "none", "kind_of_order_is_decided_in_this_method": false}, "notes_on_the_results": {"notes": ["The remaining notes are on the crystal's structure and ground state.", "A rougher run with a net moment of 1 μB held in the primitive cell lay 19.1 meV per atom lower, so a state with moments probably lies lower."]}, "run_times": {"this_property": ["Our DFT code, r²SCAN single point with Bader charges (11 atoms, 160 k-points): 16 s on 16 vCPUs (AMD EPYC)."]}}